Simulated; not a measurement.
{"material": "amorphous SiO₂/largely crystalline HfO₂ with an oxide layer of 50% Sm and 50% Te", "family": "dipole layers between amorphous silica and largely crystalline hafnia", "design": {"dopant": "Sm", "codopant": "Te", "share": 50}, "added_cations_1e14_per_cm2": {"Sm": 3.63, "Te": 3.63}, "method": "Learned potentials made this structure. NEP89 quenched the two films, and PET-MAD relaxed them, and then, with every mass set to 25 u, melted the middle of the stack at 5000 K, held it at 3200 K for 4.5 ps, cooled it to 1400 K in 9 ps and then to 100 K, and relaxed it. r²SCAN in our DFT code at 500 eV (PAW, Γ point, dipole correction) then relaxed it for up to 12 steps, towards 0.12 eV/Å. Atoms tagged 0 stayed where the potentials put them, and those tagged 2 moved as one body. The undoped stacks' and crystalline oxides' values were calculated beforehand in our DFT code, with the same PAW files. A threshold shift is the vacuum step of a blank, which is the same stack with a layer of HfO₂, less this stack's. The learned potential is poor for open 4f shells, so it melted Y in place of Sm, and only the DFT relaxation tells the two apart. There Sm is trivalent, with its 4f electrons held in the core, so their levels are left out of the gap.", "check_against_measurements": "This method missed its check: for six elements, differences between mean shifts were 0.32 V off, where 0.25 was allowed and predicting no change gives 0.44. That supports a large change's direction, and not its size. The other quantities are unchecked. No measured shift was compared for Sm. No measured shift was compared for Te.", "limits": "There is no silicon channel, gate metal or fixed charge, and the layer was put at the interface by hand. The potentials have no explicit long-range electrostatics. PET-MAD's energies favour large dipoles more than r²SCAN's do, so it probably exaggerates differences between layers. The slab's free faces can set its gap. The melt's height is fixed by an assumed volume for each oxide, which the added thickness mostly repeats.", "note": "This is one small glass. Its step scatters from glass to glass by 0.6 to 1.2 V, depending on the layer, so only the mean of many is a prediction. A state's shares are as our DFT code divides it among the atoms, and another division would give other shares.", "caution": "Some of these results are doubtful; see the notes after them.", "zero_of_the_shifts": "The blank only adds HfO₂ to HfO₂, which should shift nothing, yet its vacuum step lies 0.26 ± 0.05 V from that of the stack with no layer, for an unknown cause. So the zero of these shifts is unsure by about that much, and those from the blank were mostly more negative than the measured ones.", "threshold_shift_of_all_cells_V": {"mean": -0.492, "standard_error": 0.078, "cells": 128, "mean_from_the_stack_with_no_layer": -0.228}, "r2SCAN": {"vacuum_step_hafnia_less_silica_eV": -2.35, "slab_gap_eV": 3.756, "highest_filled_state_shares": {"Si": 0.03, "O": 0.93, "Hf": 0.0, "Sm": 0.01, "Te": 0.03}, "lowest_empty_state_shares": {"Si": 0.01, "O": 0.43, "Hf": 0.14, "Sm": 0.02, "Te": 0.39}, "threshold_shift_V": 0.656, "largest_force_left_eV_per_angstrom": 0.316, "dopants": {"Sm": {"effective_coordination_number": 5.6, "oxygen_bond_angstrom": 2.35, "share_of_its_oxygens_on_Si": 0.5, "share_of_its_oxygens_on_Hf": 0.28}, "Te": {"effective_coordination_number": 2.99, "oxygen_bond_angstrom": 1.889, "share_of_its_oxygens_on_Si": 0.5, "share_of_its_oxygens_on_Hf": 0.08}}, "Si_O_Si_bridges": 39, "oxygens_on_one_Si": 18, "O_O_bonds": 0}, "structure_from_the_learned_potentials": {"cell_angstrom": [10.5, 10.5, 30.0], "elements": "Si O O O O O Si O O O O O Si Si O Si O O O Si O O O Si O Si Si Si O O Si Si O Si Si Si O O O Si Si O Si O O Si O O O O O Si O Si O O O O Si O Si O Si O O O O O O O O O O O O O O O Hf Hf O O O O O Hf Hf Hf Hf O O O O O O O Hf O Hf Hf O Hf O Hf Hf O O O O O Hf O O O O O O Hf O O O Hf O O Hf Hf O Hf O O Hf O Hf Hf O Hf O O O O O O Hf Hf O Sm Te O Sm Te Te Sm O O O O Sm Te O O O O O O O O", "tags": "1101111100111111100001001000011101100010000010000010101010100010111001111112221212212121112122112122222122211121121221121211111222122122111222111111111111111111111111", "positions_angstrom": [[7.589, 3.181, 12.253], [0.913, 6.704, 12.627], [5.498, 1.942, 7.944], [4.753, 8.097, 14.888], [7.155, 1.655, 11.936], [3.641, 7.557, 10.12], [2.461, 6.656, 9.577], [0.758, 4.133, 18.63], [8.62, 5.064, 6.844], [3.021, 6.167, 8.15], [2.178, 0.977, 12.079], [4.719, 1.181, 12.645], [4.808, 8.418, 10.74], [6.254, 0.803, 12.97], [6.145, 4.184, 15.369], [8.32, 6.731, 13.462], [5.23, 7.729, 12.146], [2.45, 4.68, 5.941], [6.457, 4.384, 8.173], [3.416, 8.642, 6.405], [3.221, 0.674, 7.584], [8.31, 5.96, 9.322], [1.993, 8.897, 7.201], [6.089, 3.212, 7.121], [9.166, 5.828, 14.46], [8.752, 9.887, 7.466], [2.376, 6.126, 6.635], [6.188, 8.374, 7.956], [5.011, 3.895, 6.118], [3.838, 1.676, 10.077], [1.078, 5.375, 11.751], [3.625, 0.802, 11.457], [9.232, 0.253, 6.166], [8.72, 5.281, 10.712], [0.477, 3.24, 17.263], [0.744, 7.982, 7.727], [3.233, 3.182, 7.936], [9.786, 8.64, 7.638], [1.095, 7.525, 9.266], [7.53, 5.58, 7.96], [8.826, 3.444, 6.745], [0.48, 1.343, 7.784], [0.002, 1.269, 6.224], [3.533, 9.895, 5.374], [2.256, 5.462, 10.631], [3.462, 3.5, 6.337], [7.404, 2.807, 6.274], [4.726, 8.61, 7.338], [8.807, 0.345, 8.785], [3.287, 2.171, 5.43], [6.827, 6.871, 14.037], [3.953, 1.818, 8.485], [8.747, 3.195, 13.363], [2.821, 0.724, 5.977], [1.27, 4.169, 12.845], [9.991, 2.781, 5.817], [6.532, 1.198, 14.53], [9.069, 2.975, 8.287], [5.298, 7.182, 13.673], [6.768, 6.92, 7.538], [9.789, 1.638, 8.844], [0.836, 6.633, 6.797], [3.268, 8.28, 15.624], [7.237, 9.408, 7.292], [4.139, 9.838, 11.023], [10.304, 1.882, 10.329], [7.975, 3.86, 10.853], [3.229, 7.18, 5.724], [1.272, 0.677, 5.463], [8.222, 6.254, 11.91], [6.183, 3.969, 12.633], [6.024, 8.515, 9.612], [1.349, 7.119, 18.915], [1.071, 5.356, 20.812], [1.292, 10.447, 18.713], [10.147, 5.395, 24.576], [2.09, 5.401, 24.616], [7.658, 3.653, 22.808], [2.548, 1.729, 19.065], [0.942, 0.145, 24.196], [9.064, 1.808, 20.916], [10.184, 3.644, 22.619], [2.091, 8.894, 24.616], [6.355, 8.954, 20.838], [4.892, 5.407, 24.557], [0.02, 0.119, 20.49], [3.522, 8.899, 23.081], [10.192, 3.712, 20.505], [2.439, 5.44, 19.37], [8.212, 10.15, 16.342], [4.893, 1.906, 24.559], [1.129, 8.914, 20.708], [10.184, 7.147, 22.62], [4.933, 7.151, 22.599], [1.04, 1.98, 20.375], [6.267, 2.084, 20.173], [8.775, 5.402, 23.104], [6.625, 0.004, 18.809], [8.775, 1.902, 23.103], [0.942, 7.147, 24.198], [7.66, 7.154, 22.808], [6.183, 0.155, 24.191], [4.892, 8.904, 24.555], [2.636, 8.788, 19.049], [0.944, 3.646, 24.198], [2.404, 0.147, 22.798], [4.932, 3.65, 22.603], [3.847, 0.206, 18.966], [6.592, 7.346, 18.928], [3.761, 5.374, 20.995], [6.185, 3.654, 24.191], [9.598, 2.325, 17.327], [2.451, 6.915, 15.482], [7.332, 5.404, 24.62], [3.798, 1.845, 20.955], [2.407, 3.65, 22.801], [10.147, 8.903, 24.575], [7.793, 8.913, 19.416], [3.533, 3.626, 19.017], [2.094, 1.896, 24.615], [10.287, 5.021, 10.819], [6.185, 7.154, 24.188], [9.058, 5.503, 20.935], [9.132, 7.336, 19.019], [5.204, 7.133, 20.444], [7.877, 5.678, 19.02], [3.85, 8.885, 20.807], [3.524, 1.899, 23.084], [7.335, 1.906, 24.626], [7.656, 0.156, 22.809], [4.961, 3.621, 20.517], [7.332, 8.906, 24.621], [3.523, 5.402, 23.083], [5.204, 0.165, 20.437], [2.404, 7.15, 22.796], [8.774, 8.905, 23.102], [9.083, 8.962, 20.998], [6.188, 5.194, 20.185], [2.765, 9.566, 14.686], [4.931, 0.152, 22.602], [10.152, 1.896, 24.572], [10.183, 0.143, 22.616], [0.001, 7.195, 20.511], [7.949, 1.791, 18.987], [8.544, 3.686, 19.306], [0.9, 5.799, 14.602], [8.482, 9.392, 11.835], [0.27, 8.917, 15.575], [10.427, 0.203, 16.819], [0.98, 9.667, 13.99], [4.917, 3.984, 14.042], [0.315, 2.124, 12.388], [0.274, 4.148, 15.966], [0.572, 0.919, 14.626], [8.931, 8.264, 13.311], [7.986, 5.248, 17.191], [8.385, 3.921, 15.648], [6.518, 0.374, 16.361], [7.006, 2.057, 17.106], [9.525, 0.209, 12.534], [3.817, 6.958, 19.041], [3.27, 8.811, 17.14], [6.769, 9.784, 12.664], [4.416, 5.781, 13.669], [1.674, 2.137, 17.256], [9.181, 0.066, 18.922]]}, "structure_after_r2SCAN": {"cell_angstrom": [10.5, 10.5, 30.0], "elements": "Si O O O O O Si O O O O O Si Si O Si O O O Si O O O Si O Si Si Si O O Si Si O Si Si Si O O O Si Si O Si O O Si O O O O O Si O Si O O O O Si O Si O Si O O O O O O O O O O O O O O O Hf Hf O O O O O Hf Hf Hf Hf O O O O O O O Hf O Hf Hf O Hf O Hf Hf O O O O O Hf O O O O O O Hf O O O Hf O O Hf Hf O Hf O O Hf O Hf Hf O Hf O O O O O O Hf Hf O Sm Te O Sm Te Te Sm O O O O Sm Te O O O O O O O O", "tags": "1101111100111111100001001000011101100010000010000010101010100010111001111112221212212121112122112122222122211121121221121211111222122122111222111111111111111111111111", "positions_angstrom": [[7.543, 3.175, 12.104], [1.043, 6.818, 12.548], [5.498, 1.942, 7.944], [4.926, 8.129, 14.868], [7.057, 1.664, 11.766], [3.598, 7.602, 10.16], [2.46, 6.672, 9.566], [1.199, 4.275, 18.239], [8.62, 5.064, 6.844], [3.021, 6.167, 8.15], [2.17, 0.77, 11.967], [4.658, 1.227, 12.658], [4.844, 8.4, 10.713], [6.213, 0.878, 12.905], [6.1, 4.24, 15.365], [8.33, 6.754, 13.31], [5.323, 7.729, 12.102], [2.45, 4.68, 5.941], [6.457, 4.384, 8.173], [3.416, 8.642, 6.405], [3.221, 0.674, 7.584], [8.41, 5.97, 9.253], [1.993, 8.897, 7.201], [6.089, 3.212, 7.121], [9.23, 5.826, 14.218], [8.752, 9.887, 7.466], [2.376, 6.126, 6.635], [6.188, 8.374, 7.956], [5.011, 3.895, 6.118], [3.832, 1.704, 10.08], [1.136, 5.419, 11.757], [3.654, 0.768, 11.412], [9.232, 0.253, 6.166], [8.732, 5.288, 10.659], [0.866, 3.27, 16.944], [0.744, 7.982, 7.727], [3.233, 3.182, 7.936], [9.786, 8.64, 7.638], [1.091, 7.533, 9.268], [7.53, 5.58, 7.96], [8.826, 3.444, 6.745], [0.48, 1.343, 7.784], [0.002, 1.269, 6.224], [3.533, 9.895, 5.374], [2.247, 5.444, 10.574], [3.462, 3.5, 6.337], [7.404, 2.807, 6.274], [4.726, 8.61, 7.338], [8.807, 0.345, 8.785], [3.287, 2.171, 5.43], [6.88, 6.805, 13.988], [3.953, 1.818, 8.485], [8.749, 3.159, 13.162], [2.821, 0.724, 5.977], [1.394, 4.269, 12.867], [9.991, 2.781, 5.817], [6.619, 1.372, 14.412], [9.069, 2.975, 8.287], [5.375, 7.189, 13.625], [6.768, 6.92, 7.538], [9.789, 1.638, 8.844], [0.836, 6.633, 6.797], [3.378, 8.25, 15.442], [7.237, 9.408, 7.292], [4.321, 9.88, 10.967], [10.302, 1.885, 10.321], [7.914, 3.899, 10.732], [3.229, 7.18, 5.724], [1.272, 0.677, 5.463], [8.149, 6.303, 11.772], [6.2, 3.966, 12.655], [6.052, 8.464, 9.598], [1.78, 7.311, 18.582], [1.562, 5.511, 20.405], [1.748, 10.678, 18.479], [10.648, 5.571, 24.224], [2.591, 5.577, 24.263], [8.159, 3.829, 22.455], [3.015, 1.914, 18.7], [1.443, 0.321, 23.844], [9.549, 1.96, 20.562], [10.686, 3.82, 22.266], [2.592, 9.07, 24.263], [6.811, 9.122, 20.537], [5.393, 5.583, 24.205], [0.493, 0.306, 20.164], [4.024, 9.076, 22.729], [10.693, 3.888, 20.131], [2.913, 5.635, 18.94], [8.534, 10.275, 16.057], [5.394, 2.082, 24.207], [1.601, 9.076, 20.377], [10.685, 7.323, 22.267], [5.434, 7.328, 22.246], [1.523, 2.189, 20.048], [6.73, 2.271, 19.823], [9.276, 5.578, 22.751], [7.092, 0.158, 18.518], [9.276, 2.079, 22.751], [1.444, 7.323, 23.846], [8.161, 7.33, 22.456], [6.684, 0.331, 23.838], [5.393, 9.08, 24.203], [3.036, 8.988, 18.775], [1.445, 3.822, 23.846], [2.905, 0.323, 22.445], [5.433, 3.826, 22.25], [4.326, 0.371, 18.592], [7.032, 7.517, 18.614], [4.22, 5.589, 20.603], [6.686, 3.83, 23.838], [10.108, 2.239, 17.217], [2.804, 6.774, 15.723], [7.833, 5.58, 24.268], [4.269, 2.016, 20.597], [2.908, 3.826, 22.448], [10.648, 9.079, 24.223], [8.247, 9.052, 19.128], [4.0, 3.812, 18.662], [2.595, 2.072, 24.263], [10.275, 4.994, 10.946], [6.686, 7.33, 23.835], [9.551, 5.68, 20.592], [9.59, 7.495, 18.66], [5.64, 7.317, 20.086], [8.312, 5.841, 18.7], [4.315, 9.08, 20.484], [4.025, 2.075, 22.731], [7.836, 2.082, 24.273], [8.158, 0.332, 22.457], [5.43, 3.796, 20.154], [7.833, 9.082, 24.269], [4.024, 5.578, 22.731], [5.664, 0.354, 20.092], [2.905, 7.326, 22.444], [9.276, 9.081, 22.749], [9.57, 9.087, 20.678], [6.646, 5.371, 19.862], [2.857, 9.091, 14.087], [5.432, 0.329, 22.25], [10.653, 2.072, 24.219], [10.684, 0.319, 22.264], [0.456, 7.345, 20.163], [8.472, 1.924, 18.671], [9.014, 3.851, 18.965], [0.965, 6.105, 14.66], [8.393, 9.52, 11.795], [0.484, 8.579, 15.085], [10.889, -0.01, 16.496], [1.101, 9.478, 13.499], [4.896, 4.036, 14.03], [0.384, 2.204, 12.38], [0.425, 4.102, 15.658], [0.877, 0.672, 14.385], [8.897, 8.298, 13.156], [8.286, 5.444, 16.886], [8.459, 3.908, 15.401], [6.838, 0.472, 16.184], [7.411, 2.161, 16.844], [9.448, 0.277, 12.55], [4.262, 7.218, 18.642], [3.134, 9.189, 16.733], [6.735, 9.846, 12.729], [4.444, 5.826, 13.601], [2.188, 2.319, 16.88], [9.626, 0.124, 18.644]]}, "notes_on_the_results": {"known_limit": "Where our DFT code holds a lanthanide's 4f shell in the core, it uses pslibrary's PAW files with an added f projector. That projector was set by agreement with VASP, so a repeat in VASP isn't wholly independent. "}, "run_times": ["melt and quench of 2 cells with the learned potential PET-MAD, 64 runs (166 atoms): 2,149 to 7,914 s each on 4 vCPUs (AMD EPYC, Intel Xeon).", "r²SCAN relaxation in our DFT code, 128 runs (166 atoms): 129 to 959 s each on 16 vCPUs (AMD EPYC, Intel Xeon).", "HSE06 single point in our DFT code, 4 runs (166 atoms): 522 to 1,186 s each on 16 vCPUs (AMD EPYC, Intel Xeon)."]}